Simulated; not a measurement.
{"formula": "Ni8Zn2As", "space_group": "Immm", "property": "plasma frequency and Fermi velocity", "method": {"name": "r²SCAN", "program": "The DFT code and BoltzTraP2 26.3.1", "known_error": "In our tests on 28 metals, its plasma frequencies missed the measured ones by 13% in the median and were mostly too high, most of all in the magnets Fe and FeSn, at 1.7 and 2.6 times the measured."}, "notes": ["BoltzTraP2 interpolated the bands from 6624 irreducible k-points. The sums over the Fermi surface are at 300 K, without spin–orbit coupling. The plasma frequency is Drude's, unscreened. All electrons are taken to have one mean free path λ, which isn't calculated. Correlations that make electrons heavier are left out.", "These are the figures of the magnetic order that is given, and can change much with that order."], "caution": "The crystal's structure or ground state is in some doubt; see the notes after the results.", "values": {"plasma_frequency_eV": 2.74, "rms_fermi_velocity_1e5_m_per_s": 2.11, "resistivity_times_mean_free_path_1e-16_ohm_m2": 15.9, "lowest_plasma_frequency_eV": 2.54, "highest_plasma_frequency_eV": 2.83, "resistivity_times_mean_free_path_along_best_axis_1e-16_ohm_m2": 13.8, "resistivity_times_mean_free_path_along_worst_axis_1e-16_ohm_m2": 18.6}, "structure": {"cell": {"a": 4.052, "b": 5.183, "c": 12.128}, "sites": [["Ni", "4g", 0, 0.2575, 0], ["Ni", "4i", 0, 0, 0.1775], ["Ni", "8l", 0, 0.2408, 0.3516], ["Zn", "4j", 0.5, 0, 0.3191], ["As", "2b", 0, 0.5, 0.5]], "relaxed_in": "r²SCAN", "starting_structure": "a calculated one from the Alexandria database"}, "ground_state": {"method": "r²SCAN", "program": "dft", "energy_above_hull_meV_per_atom": 88, "magnetic_order": "antiferromagnetic", "kind_of_order_is_decided_in_this_method": false}, "notes_on_the_results": {"notes": ["The plasma frequency is 2.83 eV along c, 2.83 along a and 2.54 along b, with a root mean square of 2.74. On their own k-mesh, these sums have 0.75 states per eV and atom at the Fermi level.", "The resistivity times λ is 13.8 × 10⁻¹⁶ Ω m² along a, 16.1 along c and 18.6 along b, with a harmonic mean of 15.9.", "The remaining notes are on the crystal's structure and ground state.", "The magnetic order is undecided, since the lowest states are too close to rank with confidence. DFT often gives a metal weak moments that the real one lacks, so this one's may not be real."]}, "run_times": {"this_property": ["r²SCAN single point with band energies, 54 runs (22 atoms, 384 k-points, spin-polarised): from 30 s (bands at 64 k-points) to 5.2 min (bands at 250 k-points) on 16 vCPUs, summing to 2.3 h.", "BoltzTraP2, band interpolation and Boltzmann transport, 5 runs (22 atoms, 36 bands): from 6 s (150 irreducible k-points) to 54 s (2,496 irreducible k-points) on 4 vCPUs (AMD EPYC), summing to 99 s.", "BoltzTraP2, band interpolation and Boltzmann transport (22 atoms, 36 bands, 6,624 irreducible k-points): 2.9 min on 32 vCPUs (Intel Xeon).", "Together these used 38 vCPU-hours."]}}